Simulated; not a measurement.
{"formula": "LaPuH2Cl4", "space_group": "P-6m2", "property": "effective masses", "method": {"name": "r²SCAN+rVV10 without spin–orbit coupling or phonons, as the bare bands' conductivity masses, averaged over each edge's carriers at 300 K", "program": "The DFT code and BoltzTraP2 26.3.1"}, "notes": ["A carrier's mass is the harmonic mean over directions.", "The distance to the next band is the least at one k-point, among the states within 0.1 eV of the edge.", "The masses are averaged over magnetic domains.", "The moments are held in their order, which a real crystal may have lost at 300 K. Another order, even of nearly the same energy, can halve or double a heavy mass.", "Values are capped at 50 mₑ. A heavier mass is only rough, and the interpolation's noise can make it far too light.", "The magnetic cell is 4 times as large as the crystal's primitive cell. That folds the bands, so the next band can be the same one, brought from another wavevector.", "In reality an actinide's 5f bands are much changed by spin–orbit coupling and by correlation, which are left out, so the figures for any edge that is made of them are only a rough guide.", "The remaining notes are on the crystal's structure and ground state.", "A partly filled 5f shell has several states in r²SCAN, and a calculation can end in one that is up to 0.1 eV per atom above the lowest, with another gap and another ranking of the magnetic orders.", "r²SCAN puts the filled 5f levels of plutonium too high and the empty ones too low, so the real gap may be much wider than r²SCAN's, as it was by 1.5 to 2 eV in our tests of three dioxides.", "With spin–orbit coupling a gap in r²SCAN+rVV10 is usually too narrow, so it needn't be nearer the real one than the gap without.", "r²SCAN+rVV10 can choose the wrong magnetic order, or give one to a crystal that really has none."], "caution": "Some of these results are doubtful; see the notes after them.", "values": {"electron_mass_mₑ": "over 50", "electron_masses_by_direction_mₑ": {"in the ab plane": "over 50", "along c": "over 50"}, "electron_density_of_states_mass_mₑ": 20, "effective_density_of_conduction_states_at_300_K_per_cm3": 2.2e+21, "distance_to_the_next_conduction_band_of_its_spin_eV": 0.0, "hole_mass_mₑ": 26, "hole_masses_by_direction_mₑ": {"in the ab plane": 18, "along c": "over 50"}, "hole_density_of_states_mass_mₑ": 15, "effective_density_of_valence_states_at_300_K_per_cm3": 1.5e+21, "distance_to_the_next_valence_band_of_its_spin_eV": 0.0}, "structure": {"cell": {"a": 3.959, "c": 12.826}, "sites": [["La", "1a", 0, 0, 0], ["Pu", "1b", 0, 0, 0.5], ["H", "1c", "1/3", "2/3", 0], ["H", "1f", "2/3", "1/3", 0.5], ["Cl", "2h", "1/3", "2/3", 0.3652], ["Cl", "2i", "2/3", "1/3", 0.1408]], "relaxed_in": "r²SCAN+rVV10", "starting_structure": "a calculated one from the Open Quantum Materials Database"}, "ground_state": {"method": "r²SCAN+rVV10", "program": "dft", "energy_above_hull_meV_per_atom": 40, "magnetic_order": "antiferromagnetic", "kind_of_order_is_decided_in_this_method": false}, "notes_on_the_results": {"notes": ["Electrons: 59 mₑ in the ab plane and over 100000 along c, with a harmonic mean of 89. Their density-of-states mass, with all bands and valleys, is 19.6 mₑ. At the edge's own wavevector, the next band of its spin lies 0.06 eV higher. Among the states within 0.1 eV of the edge, that vertical distance falls to zero.", "Holes: 17.5 mₑ in the ab plane and over 100000 along c, with a harmonic mean of 26.2. Their density-of-states mass, with all bands and valleys, is 15.3 mₑ. At the edge's own wavevector, the next band of its spin lies 0.02 eV lower. Among the states within 0.1 eV of the edge, that vertical distance falls to zero.", "The gap of these bands, 0.90 eV, is well under HSE06's, 3.44, so their edges may be other states than the real ones, or have other shapes.", "The interpolation failed our checks on a uniform k-mesh of 80 points, so these masses are from one of 224, with any finer points near the band edges.", "The remaining notes are on the crystal's structure and ground state.", "The ground state's moments on plutonium are the spins alone, without the orbital moments that spin–orbit coupling brings. The real moments on plutonium, and their order, may be quite different, or they may vanish.", "The magnetic order is undecided, since the states that were compared may fill their orbitals differently."], "on_the_method": {"known_error": "We have no test on magnets or on bands as narrow as its electrons' and holes', whose masses depend strongly on the functional, and whose real carriers often hop as small polarons."}}, "run_times": {"this_property": ["r²SCAN+rVV10 single point with band energies, 12 runs (32 atoms, 144 k-points, spin-polarised): from 3.4 min (bands at 2 k-points) to 21 min (bands at 320 k-points) on 16 vCPUs (Intel Xeon), summing to 2.4 h.", "BoltzTraP2, band interpolation and Boltzmann transport, 2 runs (32 atoms, 18 bands): 3 s (169 irreducible k-points) and 6 s (342 irreducible k-points) on 4 vCPUs.", "Together these used 38 vCPU-hours."]}}